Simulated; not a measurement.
{"formula": "TiV3O8", "space_group": "P1", "property": "Bader charges", "method": {"name": "r²SCAN+U (U = 1.4 eV on Ti and 1 eV on V), with Bader's analysis of the density", "program": "our DFT code", "known_error": "In our tests on over 100 crystals, our DFT code's and VASP's mean charges of an element differed by 0.01 e in the median, and by about 0.3 e at most, in perchlorates, where our DFT code's match a calculation with all the electrons."}, "notes": ["Sites are numbered by element in the order of the structure's list, and are given only where an element's atoms differ by 0.05 e or more.", "A Bader charge is not an oxidation state: in a salt it's usually smaller, and in an alloy it also counts how the atoms share the space.", "Our own script averages the atoms' charges, and gives any maximum of the density on a bond between two like atoms of a non-metal or metalloid to those atoms.", "The remaining notes are on the crystal's structure and ground state.", "r²SCAN+U can choose the wrong magnetic order, or give one to a crystal that really has none.", "A U can give moments to a compound with one d electron that really has none, as it does the metal SrVO₃, and VO₂, whose ions really pair.", "With a U, an order of the d orbitals can distort a crystal far more than it really does."], "caution": "The crystal's structure or ground state is in some doubt; see the notes after the results.", "values": {"mean_charges_e": {"Ti": 2.35, "V": 2.21, "O": -1.12}, "charges_of_unlike_sites_e": {"O1": -1.23, "O2": -1.08, "O3": -1.1, "O4": -1.26, "O5": -0.96, "O6": -1.13, "O7": -1.16, "O8": -1.06}, "mean_basin_volumes_Å3": {"Ti": 7.2, "V": 7.1, "O": 13.6}}, "structure": {"cell": {"a": 3.714, "b": 6.357, "c": 6.435, "alpha": 106.58, "beta": 90.34, "gamma": 106.38}, "sites": [["Ti", "1a", 0, 0, 0], ["V", "1a", 0.6229, 0.2362, 0.4536], ["V", "1a", 0.6591, 0.4167, 0.0373], ["V", "1a", 0.9659, 0.826, 0.4168], ["O", "1a", 0.0811, 0.1506, 0.379], ["O", "1a", 0.177, 0.3559, 0.0197], ["O", "1a", 0.459, 0.8956, 0.4206], ["O", "1a", 0.5468, 0.0936, 0.0658], ["O", "1a", 0.6798, 0.35, 0.7205], ["O", "1a", 0.7619, 0.5063, 0.3513], ["O", "1a", 0.8705, 0.7329, 0.0925], ["O", "1a", 0.9458, 0.8861, 0.72]], "relaxed_in": "r²SCAN+U (U = 1.4 eV on Ti and 1 eV on V)", "starting_structure": "a calculated one from the Materials Project"}, "ground_state": {"method": "r²SCAN+U", "program": "our DFT code", "energy_above_hull_meV_per_atom": 22, "magnetic_order": "ferromagnetic", "kind_of_order_is_decided_in_this_method": false}, "notes_on_the_results": {"notes": ["The remaining notes are on the crystal's structure and ground state.", "The crystal's relaxation began in space group Cm with 12 atoms in the primitive cell, and didn't keep that symmetry.", "The magnetic order is undecided, since the lowest states are too close to rank with confidence.", "The gap depends on the order: in r²SCAN+U and on the same k-points, another state, with opposed spins and no net moment, has a gap that is 0.24 eV wider."]}, "run_times": {"this_property": ["Our DFT code, r²SCAN+U single point with Bader charges (12 atoms, 360 k-points, spin-polarised): 85 s on 16 vCPUs (AMD EPYC)."]}}